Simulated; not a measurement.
{"formula": "BaLuCuSe2S", "space_group": "Cmcm", "property": "electric field gradients and quadrupole couplings", "method": {"name": "r²SCAN", "program": "dft", "known_error": "In our tests on 74 crystals, 83 quadrupole couplings of various elements lay typically 10% from the measured ones, and within 25% four times in five, though small ones can be far off."}, "notes": ["The gradients are for atoms at rest. Vzz is the tensor's principal value of largest size. A coupling is the size of eQVzz/h, for the isotope's tabulated quadrupole moment Q (Stone, IAEA, INDC(NDS)-0833, 2021).", "Spin–orbit coupling is left out, which can move the gradients at and beside Lu. In our tests it moved some heavy elements' by next to nothing, and Bi's in Bi₂Se₃ by over half.", "The remaining notes are on the crystal's structure and ground state.", "r²SCAN puts Cu's and Ag's filled d levels too high, so such a compound's gap is typically 0.6 to 1.1 eV too narrow, and can close."], "caution": "Some of these results are doubtful; see the notes after them.", "values": {"sites": {"Ba": {"Vzz_1e21_V_per_m2": 2.86, "asymmetry": 0.54, "isotope": "137Ba", "quadrupole_coupling_size_MHz": 16.3, "highest_NQR_line_MHz": 8.54}, "Lu": {"Vzz_1e21_V_per_m2": 2.63, "asymmetry": 0.94, "isotope": "175Lu", "quadrupole_coupling_size_MHz": 222, "highest_NQR_line_MHz": 43.0}, "Cu": {"Vzz_1e21_V_per_m2": 0.3, "asymmetry": 0.72, "Vzz_axis": "along b", "isotope": "63Cu", "quadrupole_coupling_size_MHz": 1.62, "highest_NQR_line_MHz": 0.877}, "Se": {"Vzz_1e21_V_per_m2": 7.38, "asymmetry": 0.04}, "S": {"Vzz_1e21_V_per_m2": 4.19, "asymmetry": 0.53, "isotope": "33S", "quadrupole_coupling_size_MHz": 7.04, "highest_NQR_line_MHz": 3.68}}}, "structure": {"cell": {"a": 4.065, "b": 13.865, "c": 10.22}, "sites": [["Ba", "4c", 0, 0.2634, 0.25], ["Lu", "4a", 0, 0, 0], ["Cu", "4c", 0, 0.5293, 0.25], ["Se", "8f", 0, 0.3656, 0.5572], ["S", "4c", 0, 0.9398, 0.25]], "relaxed_in": "r²SCAN", "starting_structure": "a calculated one from the Open Quantum Materials Database"}, "ground_state": {"method": "r²SCAN", "program": "dft", "energy_above_hull_meV_per_atom": 0, "magnetic_order": "none"}, "notes_on_the_results": {"notes": ["By Löwdin's projections, Cu's d orbitals hold 9.79 electrons, and dxy + dx²−y² − (dxz + dyz)/2 − dz² is −0.01, with z along the axis of Vzz. These counts move charge from anions to cations, so they compare only between sites with like neighbours, and to about 0.03 electron. A positive imbalance makes Vzz more positive, but uneven p orbitals, which aren't counted, often outweigh it.", "Where the asymmetry is near 1, Vzz's sign and axis say little."]}, "run_times": {"this_property": ["r²SCAN single point with electric field gradients (12 atoms, 144 k-points): 16 s on 4 vCPUs (AMD EPYC).", "r²SCAN single point (12 atoms, 144 k-points): 75 s on 4 vCPUs (Intel Xeon).", "Together these used 6.1 vCPU-minutes."]}}